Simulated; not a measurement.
{"formula": "Sc6Cu2In", "space_group": "Immm", "property": "magnetic ground state among collinear orders", "method": {"name": "r²SCAN", "program": "dft", "known_error": "On metals with no moment on V to Ni or in an f shell in our tests, it told rightly whether a magnet has a net moment or is an antiferromagnet in 4 of 7, gave moments to 7 of 18 that have no magnetic order, and made weak magnets' moments several times too large. Its competing phases and elements may have used any of our builds. Put on one zero, their energies agreed within 0.13 meV per atom in nine of ten, but about one magnetic run in fifty ended in another state."}, "notes": ["The moments are spins alone, and a site's is that within a sphere whose radius is about 0.4 of its atom's shortest bond.", "A label such as Sc1 counts that element's sites, in the structure's order.", "The polarisation is averaged over about 0.1 eV."], "caution": "Some of these results are doubtful; see the notes after them.", "structure": {"cell": {"a": 8.988, "b": 8.943, "c": 9.497}, "sites": [["Sc", "8l", 0, 0.2068, 0.1812], ["Sc", "8m", 0.2889, 0, 0.2345], ["Sc", "8n", 0.3122, 0.2883, 0], ["Cu", "4e", 0.1395, 0, 0], ["Cu", "4i", 0, 0, 0.3736], ["In", "2b", 0, 0.5, 0.5], ["In", "2d", 0.5, 0, 0.5]], "relaxed_in": "r²SCAN", "starting_structure": "a calculated one from the Alexandria database"}, "values": {"magnetic_order": "ferromagnetic", "kind_of_order_is_decided_in_this_method": false, "net_moment_μB_per_formula_unit": 0.78, "magnetisation_T": 0.048, "site_moments_μB": {"Sc1": 0.08, "Sc2": 0.05, "Sc3": 0.05}, "spin_polarisation_at_fermi_level_percent": 24, "list_of_orders": [{"order": "parallel spins", "energy_meV_per_magnetic_atom": 0}, {"order": "no moments", "energy_meV_per_magnetic_atom": 1.9}]}, "ground_state": {"method": "r²SCAN", "program": "dft", "energy_above_hull_meV_per_atom": 33}, "notes_on_the_results": {"notes": ["By their coarse meshes of k-points, the list's energies can be several meV off.", "The magnetic order is undecided, since the lowest states are too close to rank with confidence. One of them has no moments, and the values are for another. DFT often gives a metal weak moments that the real one lacks, so this one's may not be real.", "This is the lowest state found from eight collinear starts. The list's distances and energies, per Sc, are from rougher runs with fewer k-points, on the structure relaxed from parallel spins. With the two compared states relaxed and with the full k-points, the best other state lies 0.9 meV per Sc higher."]}}